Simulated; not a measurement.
{"formula": "Nb2OTe4Cl10", "space_group": "P-1", "property": "relaxed structure and formation energy", "method": {"name": "r²SCAN+rVV10", "program": "dft", "known_error": "On crystals of molecules or chains in our tests, it missed measured formation enthalpies by 0.07 eV per atom and volumes by 3% on average. Its competing phases and elements may have used any of our builds. Put on one zero, their energies agreed within 0.13 meV per atom in nine of ten, but about one magnetic run in fifty ended in another state."}, "notes": ["A learned potential took the relaxation's first steps, and DFT finished it. No distortion of lower symmetry was looked for, except any that an order of spins or orbitals brings, so the crystal may be unstable against one.", "The values with spin–orbit coupling rest on a further run, with no atom moved. All the others leave it out.", "The hull is built from a list of measured and predicted phases of these elements, in the same method. Most of those were relaxed by a learned potential and then loosely by DFT, which in a few left the potential's cell as it was.", "In our tests the cohesive energies of 22 transition metals missed by 0.4 eV per atom on average, and a compound carries its elements' errors in proportion.", "The cohesive energy is relative to free atoms, and not to free molecules.", "A label such as Te1 counts that element's sites, in the structure's order.", "The formation energy is relative to bcc Nb, O₂ molecules, trigonal Te and Cl₂ molecules.", "Our list of phases has no other structure of this formula, so none was compared."], "caution": "Some of these results are doubtful; see the notes after them.", "values": {"formation_energy_eV_per_atom": -1.267, "energy_above_hull_meV_per_atom": 0, "cohesive_energy_eV_per_atom": 3.59, "band_gap_eV": 1.09, "gap_is_direct": false, "least_direct_gap_eV": 1.24, "density_g_per_cm3": 3.81, "volume_Å3_per_atom": 27.34, "magnetic_order": "none", "formation_energy_with_spin_orbit_eV_per_atom": -1.269, "band_gap_with_spin_orbit_eV": 1.14, "least_direct_gap_with_spin_orbit_eV": 1.28, "dimensions_of_bonding": 0, "is_polar": false, "nearest_neighbours_Å": {"Nb–O": 1.88, "Nb–Cl": 2.33, "Te–Te": 2.7}, "neighbours": {"Nb": "1 O at 1.88 Å and 5 Cl at 2.33 to 2.46 Å [NbOCl₅ octahedron]", "O": "2 Nb at 1.88 Å (180° apart)", "Te1 and Te2": "2 Te at 2.70 Å (89 to 91° apart)", "Cl1, Cl2, Cl3, Cl4 and Cl5": "1 Nb at 2.33 to 2.46 Å"}, "shortest_distances_of_other_pairs_Å": {"Nb–Nb": 3.77}, "lowest_mixture_of_other_formulas": [{"formula": "NbCl5", "space_group": "C2/m", "share_of_atoms": 0.353, "formation_energy_eV_per_atom": -1.579, "structure_is_from": "the Materials Project"}, {"formula": "Te3Cl2", "space_group": "P2_1/c", "share_of_atoms": 0.294, "formation_energy_eV_per_atom": -0.421, "structure_is_from": "the Materials Project"}, {"formula": "NbOCl3", "space_group": "P-42_1m", "share_of_atoms": 0.294, "formation_energy_eV_per_atom": -1.979, "structure_is_from": "the Materials Project"}, {"formula": "Te", "share_of_atoms": 0.059}], "energy_above_that_mixture_meV_per_atom": -4}, "structure": {"cell": {"a": 6.454, "b": 8.559, "c": 8.922, "alpha": 80.17, "beta": 85.29, "gamma": 73.29}, "sites": [["Nb", "2i", 0.0103, 0.1455, 0.1336], ["O", "1a", 0, 0, 0], ["Te", "2i", 0.3176, 0.5954, 0.3298], ["Te", "2i", 0.4195, 0.3012, 0.5139], ["Cl", "2i", 0.0257, 0.3324, 0.311], ["Cl", "2i", 0.1225, 0.0193, 0.6601], ["Cl", "2i", 0.1587, 0.3046, 0.9398], ["Cl", "2i", 0.3438, 0.6971, 0.9207], ["Cl", "2i", 0.3704, 0.9814, 0.2033]], "relaxed_in": "r²SCAN+rVV10", "before_relaxation": {"source": "a calculated one from the Materials Project", "space_group": "P-1", "cell": {"a": 6.864, "b": 8.717, "c": 9.236, "alpha": 80.8, "beta": 88.93, "gamma": 74.76}, "sites": [["Nb", "2i", 0.0129, 0.1428, 0.1349], ["O", "1a", 0, 0, 0], ["Te", "2i", 0.3157, 0.5959, 0.335], ["Te", "2i", 0.4174, 0.3043, 0.5119], ["Cl", "2i", 0.0435, 0.3275, 0.3105], ["Cl", "2i", 0.1141, 0.0168, 0.6705], ["Cl", "2i", 0.157, 0.2981, 0.9541], ["Cl", "2i", 0.3179, 0.6993, 0.9251], ["Cl", "2i", 0.3524, 0.9778, 0.2153]]}}, "notes_on_the_results": {"notes": ["Through its 1 O and 5 Cl, Nb shares a corner with 1 Nb (Nb–O–Nb 180°). That count leaves out Te.", "The strongest bonds, judged by their lengths, form separate Nb₂OCl₁₀ and Te₄ groups, and the shortest contact between those is Te–Cl at 3.16 Å.", "No moments survive from a start with parallel spins.", "The band gap is indirect, from the zone-boundary point k = (0.5, 0.5, 0.5) to Γ. The least direct gap lies at a point near k = (0, 0.12, 0.31). Here k is in the reciprocal axes of the conventional cell.", "In our tests on crystals of molecules, so narrow a gap in r²SCAN+rVV10 was typically 25 to 40% narrower than HSE06's."]}, "run_times": {"relaxation_and_ground_state": ["The learned potential PET-MAD, first guess at the structure, which DFT may not use (17 atoms): 13 s on 4 vCPUs (AMD EPYC).", "r²SCAN+rVV10 single point, 2 runs (17 atoms): 19 s (12 k-points) and 21 s (24 k-points, spin-polarised) on 4 vCPUs.", "r²SCAN+rVV10 relaxation, 2 runs (17 atoms): 3 s (96 k-points, 2 steps) and 6 s (24 k-points, 10 steps) on one H100 GPU.", "r²SCAN+rVV10 single point with band energies (17 atoms, 24 k-points, bands at 93 k-points): 3 s on one H100 GPU.", "r²SCAN+rVV10 single point with band energies (17 atoms, 24 k-points, bands at 44 k-points): 56 s on 4 vCPUs (AMD EPYC 7R43).", "r²SCAN+rVV10+SOC single point with band energies (17 atoms, 12 k-points, bands at 13 k-points): 3 s on one H100 GPU.", "Together these used 7.3 vCPU-minutes and 15 s of an H100."]}}